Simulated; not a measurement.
{"formula": "Ti4Nb2Mn", "space_group": "C2/m", "property": "plasma frequency and Fermi velocity", "method": {"name": "r²SCAN", "program": "The DFT code and BoltzTraP2 26.3.1", "known_error": "In our tests on 28 metals, its plasma frequencies missed the measured ones by 13% in the median and were mostly too high, most of all in the magnets Fe and FeSn, at 1.7 and 2.6 times the measured."}, "notes": ["BoltzTraP2 interpolated the bands from 3781 irreducible k-points. The sums over the Fermi surface are at 300 K, without spin–orbit coupling. The plasma frequency is Drude's, unscreened. All electrons are taken to have one mean free path λ, which isn't calculated. Correlations that make electrons heavier are left out.", "These are the figures of the magnetic order that is given, and can change much with that order."], "caution": "The crystal's structure or ground state is in some doubt; see the notes after the results.", "structure": {"cell": {"a": 10.273, "b": 3.074, "c": 7.341, "beta": 98.87}, "sites": [["Ti", "4i", 0.1369, 0, 0.4469], ["Ti", "4i", 0.3037, 0, 0.8654], ["Nb", "4i", 0.4302, 0, 0.2566], ["Mn", "2a", 0, 0, 0]], "relaxed_in": "r²SCAN", "starting_structure": "a calculated one from the Alexandria database"}, "values": {"plasma_frequency_eV": 3.6, "rms_fermi_velocity_1e5_m_per_s": 2.72, "resistivity_times_mean_free_path_1e-16_ohm_m2": 11.0, "lowest_plasma_frequency_eV": 2.5, "highest_plasma_frequency_eV": 4.93, "resistivity_times_mean_free_path_along_best_axis_1e-16_ohm_m2": 6.12, "resistivity_times_mean_free_path_along_worst_axis_1e-16_ohm_m2": 21.3}, "ground_state": {"method": "r²SCAN", "program": "dft", "energy_above_hull_meV_per_atom": 68, "magnetic_order": "antiferromagnetic"}, "notes_on_the_results": {"notes": ["The plasma frequency is 4.93 eV along b, 2.89 at 7° from c and 2.50 at 7° from the normal to the bc plane, with a root mean square of 3.60. On their own k-mesh, these sums have 1.10 states per eV and atom at the Fermi level.", "The resistivity times λ is 6.12 × 10⁻¹⁶ Ω m² along b, 16.2 at 6° from c and 21.3 at 6° from the normal to the bc plane, with a harmonic mean of 11.0.", "The remaining notes are on the crystal's structure and ground state.", "DFT often gives a metal weak moments that the real one lacks, so this one's may not be real.", "In its magnetic order, a distortion strains the crystal by up to 0.5%, which is averaged out in the structure that is given."]}, "run_times": {"this_property": ["r²SCAN single point with band energies, 16 runs (14 atoms, 480 k-points, spin-polarised): from 43 s (bands at 170 k-points) to 3.1 min (bands at 320 k-points) on 16 vCPUs, summing to 35 min.", "BoltzTraP2, band interpolation and Boltzmann transport, 3 runs (14 atoms): from 4 s (26 bands, 170 irreducible k-points) to 11 s (30 bands, 1,310 irreducible k-points) on 4 vCPUs (AMD EPYC), summing to 20 s.", "BoltzTraP2, band interpolation and Boltzmann transport (14 atoms, 30 bands, 3,781 irreducible k-points): 35 s on 32 vCPUs (AMD EPYC).", "Together these used 9.6 vCPU-hours."]}}